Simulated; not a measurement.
{"formula": "ZrGeF6", "space_group": "Cmme", "property": "refractive index and optical absorption", "method": {"name": "r²SCAN+rVV10 by independent particles, moved to HSE06's gap, without excitons, local fields, phonons or spin–orbit coupling", "program": "dft", "known_error": "In our tests on 54 crystals with direct gaps over 1.2 eV, it missed the refractive index measured below the gap by 3% on average, while Abbe numbers were about a quarter too high, and absorption near the edge was often only half the measured."}, "notes": ["Local fields would lower the index and the absorption most for light polarised perpendicular to its layers. In our tests on four layered semiconductors, that index less the one within the layers was 0.2 to 0.6 too high, so a large birefringence may be half the real one, and a small one many times too small or of the wrong sign.", "The onsets rest on HSE06's gap, which is too narrow in such halides, and leave out excitons, which lower a real edge and so take back part of that error. In our tests on five, that gap lay from 1.5 eV under the measured edge of absorption to 0.3 above it.", "Coordinates of k are in the reciprocal axes of the conventional cell.", "The remaining notes are on the crystal's structure and ground state.", "The gap of a halide in r²SCAN+rVV10 is typically 25 to 35% too narrow, by our tests."], "caution": "The crystal's structure or ground state is in some doubt; see the notes after the results.", "values": {"refractive_index_at_long_wavelengths": 1.68, "electronic_permittivity": 2.81, "refractive_index_at_589_nm": 1.7, "refractive_index_at_589_nm_by_polarisation": {"along a": 1.71, "along b": 1.71, "along c": 1.66}, "birefringence_at_long_wavelengths": 0.048, "birefringence_at_589_nm": 0.05, "abbe_number": 45, "onset_of_direct_absorption_at_1_per_μm_eV": 6.15, "onset_above_band_gap_eV": 0.22, "onset_of_direct_absorption_at_10_per_μm_eV": 6.85, "direct_absorption_at_589_nm_per_μm": 0, "efficiency_of_an_ideal_solar_cell_0.5_μm_thick_by_direct_absorption_percent": 0.0}, "structure": {"cell": {"a": 7.236, "b": 11.092, "c": 5.272}, "sites": [["Zr", "4a", 0.25, 0, 0], ["Ge", "4g", 0, 0.25, 0.4365], ["F", "8m", 0, 0.0664, 0.8252], ["F", "16o", 0.1766, 0.1358, 0.2495]], "relaxed_in": "r²SCAN+rVV10", "starting_structure": "a guess, made by putting other elements into another crystal's structure, and relaxing or resizing it with learned potentials"}, "ground_state": {"method": "r²SCAN+rVV10", "program": "dft", "energy_above_hull_meV_per_atom": 43, "magnetic_order": "none"}, "notes_on_the_results": {"notes": ["Every transition is moved up by 1.08 eV, which makes the least direct gap 5.93 eV, as in HSE06. That is also its band gap.", "The transition across r²SCAN+rVV10's least direct gap, at the zone-boundary point k = (0, 1, 0), is forbidden or nearly so: its Kane energy 2|p|²/m is under 0.01 eV. The first transition at that point whose mean Kane energy is 1 eV or more lies 1.05 eV higher.", "Some polarisation reaches 1 per μm at 6.07 eV, and each has done so by 6.60 eV. But they don't all reach it at once until 7.09 eV. By axis, it is first reached at 6.60 eV along a, 6.22 eV along b and 6.07 eV along c.", "Up to 13 eV, the mean ε₂, smoothed by 0.1 eV, has 5 peaks, of which the lowest in energy and the most prominent are 5.4 at 7.5 eV, 3.3 at 9.5 eV, 3.4 at 10.5 eV and 3.0 at 12.2 eV.", "The remaining notes are on the crystal's structure and ground state.", "Another structure of this formula, one built by analogy with a form of ZrSnF₆, in space group P2/c, lies 25 meV per atom below the crystal."]}, "run_times": {"this_property": ["HSE06 single point with band energies (16 atoms, 36 k-points, bands at 8 k-points): 16 s on 16 vCPUs (AMD EPYC).", "r²SCAN+rVV10 single point with independent-particle optics (16 atoms, 96 k-points, 48-point k-mesh for the optics, 125 bands, k·p interpolation between the k-points): 59 s on 4 vCPUs (AMD EPYC).", "r²SCAN+rVV10 single point with independent-particle optics (16 atoms, 96 k-points, 1 k-point for the optics, 40 empty bands): 32 s on 4 vCPUs (AMD EPYC).", "Together these used 10 vCPU-minutes."]}}